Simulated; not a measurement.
{"formula": "Tl2BiP2S7", "space_group": "C2/c", "property": "the band gap as a Kohn–Sham gap plus an explicit derivative discontinuity", "method": {"name": "the GLLB-SC potential, starting from the crystal as relaxed in r²SCAN+rVV10", "program": "GPAW 26.7.0", "run_in": "GLLB-SC", "in_general": "Kuisma and colleagues' potential (2010) models exact exchange, and jumps when an electron is added. It runs self-consistently on the ground state's structure, in any antiferromagnetic order, without spin–orbit coupling. Against measured gaps (Tran and Blaha's list, 2017), at measured cells, ours err by 0.35 eV without bias for 29 common s–p semiconductors. They average 0.8 eV too high for 19 wide-gap insulators, and 0.9 too low for four copper(I) compounds. GPAW gives the levels and the discontinuity, and our own scripts find the band edges. Any check in JDFTx uses pseudopotentials from an atomic solver of our own, since it can't read GPAW's files."}, "values": {"band_gap_in_GLLB-SC_in_eV": 3.52, "excess_of_the_least_direct_gap_over_the_band_gap_in_GLLB-SC_in_eV": 0.1}, "structure": {"cell": {"a": 23.042, "b": 6.69, "c": 18.422, "beta": 121.01}, "sites": [["Tl", "8f", 0.0095, 0.0288, 0.3831], ["Tl", "8f", 0.1799, 0.4966, 0.5258], ["Bi", "8f", 0.1616, 0.4525, 0.7452], ["P", "8f", 0.049, 0.4773, 0.811], ["P", "8f", 0.163, 0.0065, 0.1351], ["S", "8f", 0.0256, 0.48, 0.9006], ["S", "8f", 0.098, 0.2237, 0.8095], ["S", "8f", 0.0986, 0.2301, 0.5842], ["S", "8f", 0.1013, 0.2804, 0.308], ["S", "8f", 0.1051, 0.257, 0.1005], ["S", "8f", 0.218, 0.032, 0.765], ["S", "8f", 0.2288, 0.0124, 0.0911]], "relaxed_in": "r²SCAN+rVV10", "starting_structure": "a measured one from the Crystallography Open Database"}, "notes_on_the_results": {"notes": ["Band gap in GLLB-SC, by GPAW, on the structure that r²SCAN+rVV10 gave: 3.52 eV, indirect, from a point near k = (0, 0.33, 0) to a point near k = (0.33, 0, −0.5). The least direct gap is 3.62 eV, at Γ. Here k is in the reciprocal axes of the conventional cell.", "The Kohn–Sham levels lie 2.48 eV apart, and the derivative discontinuity raises the empty ones by 1.04 eV.", "Band gap in r²SCAN+rVV10 itself, by our DFT code in the ground state: 2.29 eV, indirect, from a point near k = (0, 0.33, 0) to a point near k = (0.31, 0, −0.38)."]}, "run_times": {"this_calculation": ["GPAW, GLLB-SC ground state and band-edge search (48 atoms, 10 k-points): 4.7 h on 16 vCPUs (AMD EPYC)."]}}